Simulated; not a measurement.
{"material": "In(101) on B-ended ScB₂(11−21) (aluminium diboride structure)", "family": "metal films on borides", "design": {"metal": "In(101)", "substrate": "ScB2(11-21):B"}, "interface": "In(101) on B-ended ScB₂(11−21) (aluminium diboride structure)", "metal_structure": "body-centred tetragonal", "model": "A clean film on a clean face, at 0 K. It is strained to a common cell with at least six of its atoms to a layer, and never to a smaller one or a multiple of that, even where the two lattices match, so it usually meets the face at many different sites. The work of adhesion is the work to part them, or twice the metal's surface energy if that is less. The contact angle follows from it by the Young–Dupré equation.", "method": "r²SCAN+rVV10 with PAW at 450 eV, in the DFT code. The learned potential PET-MAD searched for the face's reconstruction and the film's placing, and DFT relaxed the lowest that it found, with the ceramic's lower half held and the film's outer layers rigid. There is no dipole correction. Each material's crystal and surface energy, and an insulator's band edges, were calculated once beforehand, and aren't among this design's timed runs.", "check_against_measurements": {"summary": "The work of adhesion was compared with published wetting, mostly read at second hand (Samsonov 1973, Passerone 2006 and 2007, and others). Nearly all is of liquid drops, whose works were divided by 0.78, the median ratio of the liquids' measured tensions to the calculated surface energies. On 18 pairs, changes were 1.21 J/m² off, against 1.36 for predicting none. All 18 were calculated to wet fully, though 13 were measured at over 90°, perhaps on oxidised faces. Each value is then twice the metal's surface energy, whatever the substrate. With one disputed pair, Cu on TiB₂, the method is no better than predicting no change. The height is unchecked. Those pairs are all on TiB₂, ZrB₂ and HfB₂, so the other borides are unchecked, as are films of Sb, Bi and compounds.", "properties": {"work of adhesion": {"bar": "missed, with an error in a change of 1.21 J/m² where at most 0.45 was allowed, and 55% of signs right where 80% were needed", "least_change_taken_as_resolved": "1.3 J/m²"}}}, "warnings": ["This face's ending names its highest atoms, or an ionic crystal's highest cation, which needn't make up its whole outer plane."], "work_of_adhesion_J_per_m2": 1.03, "work_to_part_J_per_m2": 1.9, "work_to_part_before_sides_relax_J_per_m2": 2.54, "work_to_part_by_PET_MAD_J_per_m2": 1.75, "given_back_as_sides_relax_J_per_m2": {"film": 0.3, "ceramic": 0.35}, "contact_angle_degrees": 0, "metal_surface_energy_J_per_m2": 0.52, "ceramic_surface_energy_mean_of_both_faces_J_per_m2": 3.21, "first_layer_above_highest_ceramic_atom_angstrom": 1.87, "first_layer_to_nearest_ceramic_atom": {"In–B": {"least_angstrom": 2.32, "mean_angstrom": 2.53, "film_atoms": 9, "film_atoms_near_the_least": 8, "near_means_within_angstrom": 0.35}, "In–Sc": {"least_angstrom": 2.94, "mean_angstrom": 3.18, "film_atoms": 9, "film_atoms_near_the_least": 7, "near_means_within_angstrom": 0.35}}, "in_the_top_angstrom_of_a_cell_of_the_bare_face": "2 B and 1 Sc", "area_angstrom2": 83.8, "film_principal_strains": [0.0066, -0.0264], "angle_as_laid_between_film_shortest_in_plane_bond_and_face_shortest_repeat_degrees": 0.0, "k_mesh": [3, 3, 1], "crystals": ["ScB₂ is indexed in P6/mmm, with a = 3.139 Å, c = 3.518 Å, as DFT relaxed it. It started from the Crystallography Open Database's entry 1510831, which PET-MAD relaxed first."], "structure_relaxed_by_PET_MAD": {"cell_angstrom": [[1.556, 8.885, 0.0], [-9.43, 0.0, 0.0], [0.0, 0.0, 29.18]], "elements": ["B", "B", "B", "B", "B", "B", "B", "B", "Sc", "Sc", "Sc", "Sc", "B", "B", "B", "B", "B", "B", "B", "B", "Sc", "Sc", "Sc", "Sc", "B", "B", "B", "B", "B", "B", "B", "B", "Sc", "Sc", "Sc", "Sc", "B", "B", "B", "B", "B", "B", "B", "B", "Sc", "Sc", "Sc", "Sc", "B", "B", "B", "B", "B", "B", "B", "B", "Sc", "Sc", "Sc", "Sc", "B", "B", "B", "B", "B", "B", "B", "B", "Sc", "Sc", "Sc", "Sc", "In", "In", "In", "In", "In", "In", "In", "In", "In", "In", "In", "In", "In", "In", "In", "In", "In", "In", "In", "In", "In", "In", "In", "In", "In", "In", "In", "In", "In", "In", "In", "In", "In", "In", "In", "In"], "positions_angstrom": [[0.355, 8.691, 13.184], [-2.786, 4.254, 13.305], [-4.324, 8.645, 13.224], [-7.498, 4.329, 13.219], [-1.805, 5.626, 13.293], [-4.941, 1.128, 13.218], [-6.519, 5.699, 13.206], [-0.226, 1.159, 13.21], [-2.051, 8.082, 12.662], [-5.239, 3.664, 12.748], [-6.774, 8.144, 12.649], [-0.461, 3.653, 12.75], [-0.807, 6.082, 11.918], [-3.937, 1.662, 11.925], [-5.502, 6.116, 11.899], [-8.633, 1.685, 11.939], [0.242, 7.58, 11.875], [-2.888, 3.144, 11.957], [-4.458, 7.564, 11.914], [-7.605, 3.16, 11.938], [-7.875, 5.563, 11.186], [-1.575, 1.116, 11.193], [-3.168, 5.552, 11.236], [-6.302, 1.124, 11.215], [1.308, 7.957, 10.481], [-1.834, 3.517, 10.52], [-3.408, 7.956, 10.495], [-6.55, 3.52, 10.51], [-0.798, 4.976, 10.515], [-3.926, 0.544, 10.499], [-5.506, 4.99, 10.503], [-8.643, 0.557, 10.494], [-1.066, 7.4, 9.766], [-4.198, 2.968, 9.786], [-5.772, 7.408, 9.77], [0.516, 2.965, 9.782], [0.244, 5.374, 9.064], [-2.892, 0.932, 9.064], [-4.471, 5.374, 9.064], [-7.607, 0.932, 9.064], [-8.141, 6.855, 9.064], [-1.846, 2.412, 9.064], [-3.426, 6.855, 9.064], [-6.562, 2.412, 9.064], [-6.81, 4.807, 8.363], [-0.516, 0.364, 8.363], [-2.096, 4.807, 8.363], [-5.231, 0.364, 8.363], [-2.374, 7.225, 7.606], [-5.509, 2.782, 7.606], [-7.089, 7.225, 7.606], [-0.794, 2.782, 7.606], [-1.332, 8.702, 7.607], [-4.467, 4.26, 7.607], [-6.047, 8.702, 7.607], [0.248, 4.26, 7.607], [-0.017, 6.668, 6.86], [-3.152, 2.225, 6.86], [-4.732, 6.668, 6.86], [-7.867, 2.225, 6.86], [-8.063, 4.654, 6.289], [-1.768, 0.211, 6.289], [-3.348, 4.654, 6.289], [-6.483, 0.211, 6.289], [-7.085, 6.038, 6.289], [-0.79, 1.596, 6.289], [-2.37, 6.038, 6.289], [-5.505, 1.596, 6.289], [-2.589, 8.483, 5.5], [-5.724, 4.04, 5.5], [-7.304, 8.483, 5.5], [-1.009, 4.04, 5.5], [-5.49, 7.048, 15.034], [-7.356, 9.506, 15.456], [-2.467, 6.93, 15.394], [-4.134, 10.146, 15.409], [-6.166, 12.326, 15.35], [-8.844, 6.372, 14.162], [-0.977, 10.538, 14.194], [-2.676, 13.233, 15.509], [-9.124, 12.905, 15.765], [-7.426, 9.084, 18.379], [-9.135, 11.769, 18.482], [-4.177, 9.252, 18.29], [-6.01, 12.576, 18.304], [-7.244, 15.367, 17.238], [-1.163, 9.308, 17.031], [-2.826, 12.151, 18.287], [-4.09, 15.252, 18.102], [-0.846, 15.146, 18.35], [-7.473, 7.104, 20.981], [-9.05, 10.065, 20.981], [-4.33, 7.104, 20.981], [-5.906, 10.065, 20.981], [-7.483, 13.027, 20.981], [-1.186, 7.104, 20.981], [-2.763, 10.065, 20.981], [-4.34, 13.027, 20.981], [-1.197, 13.027, 20.981], [-5.903, 8.282, 23.68], [-7.48, 11.244, 23.68], [-2.76, 8.282, 23.68], [-4.337, 11.244, 23.68], [-5.914, 14.206, 23.68], [-9.047, 8.282, 23.68], [-1.194, 11.244, 23.68], [-2.77, 14.206, 23.68], [-9.057, 14.206, 23.68]]}, "structure_relaxed_by_DFT": {"cell_angstrom": [[1.556, 8.885, 0.0], [-9.43, 0.0, 0.0], [0.0, 0.0, 29.18]], "elements": ["B", "B", "B", "B", "B", "B", "B", "B", "Sc", "Sc", "Sc", "Sc", "B", "B", "B", "B", "B", "B", "B", "B", "Sc", "Sc", "Sc", "Sc", "B", "B", "B", "B", "B", "B", "B", "B", "Sc", "Sc", "Sc", "Sc", "B", "B", "B", "B", "B", "B", "B", "B", "Sc", "Sc", "Sc", "Sc", "B", "B", "B", "B", "B", "B", "B", "B", "Sc", "Sc", "Sc", "Sc", "B", "B", "B", "B", "B", "B", "B", "B", "Sc", "Sc", "Sc", "Sc", "In", "In", "In", "In", "In", "In", "In", "In", "In", "In", "In", "In", "In", "In", "In", "In", "In", "In", "In", "In", "In", "In", "In", "In", "In", "In", "In", "In", "In", "In", "In", "In", "In", "In", "In", "In"], "positions_angstrom": [[0.315, 8.696, 13.172], [-2.806, 4.259, 13.292], [-4.345, 8.664, 13.202], [-7.52, 4.348, 13.19], [-1.819, 5.634, 13.268], [-4.97, 1.149, 13.189], [-6.53, 5.722, 13.186], [-0.228, 1.16, 13.197], [-2.077, 8.079, 12.684], [-5.255, 3.672, 12.776], [-6.801, 8.16, 12.644], [-0.454, 3.654, 12.778], [-0.827, 6.098, 11.89], [-3.957, 1.675, 11.9], [-5.529, 6.137, 11.865], [-8.657, 1.7, 11.903], [0.209, 7.588, 11.849], [-2.912, 3.156, 11.93], [-4.487, 7.586, 11.884], [-7.631, 3.182, 11.896], [-7.884, 5.568, 11.174], [-1.584, 1.12, 11.19], [-3.177, 5.554, 11.228], [-6.311, 1.13, 11.2], [1.296, 7.965, 10.476], [-1.842, 3.521, 10.509], [-3.41, 7.966, 10.487], [-6.556, 3.528, 10.495], [-0.805, 4.98, 10.501], [-3.933, 0.55, 10.489], [-5.516, 4.994, 10.486], [-8.651, 0.563, 10.484], [-1.075, 7.404, 9.759], [-4.203, 2.969, 9.784], [-5.777, 7.412, 9.769], [0.508, 2.968, 9.78], [0.244, 5.374, 9.064], [-2.892, 0.932, 9.064], [-4.471, 5.374, 9.064], [-7.607, 0.932, 9.064], [-8.141, 6.855, 9.064], [-1.846, 2.412, 9.064], [-3.426, 6.855, 9.064], [-6.562, 2.412, 9.064], [-6.81, 4.807, 8.363], [-0.516, 0.364, 8.363], [-2.096, 4.807, 8.363], [-5.231, 0.364, 8.363], [-2.374, 7.225, 7.606], [-5.509, 2.782, 7.606], [-7.089, 7.225, 7.606], [-0.794, 2.782, 7.606], [-1.332, 8.702, 7.607], [-4.467, 4.26, 7.607], [-6.047, 8.702, 7.607], [0.248, 4.26, 7.607], [-0.017, 6.668, 6.86], [-3.152, 2.225, 6.86], [-4.732, 6.668, 6.86], [-7.867, 2.225, 6.86], [-8.063, 4.654, 6.289], [-1.768, 0.211, 6.289], [-3.348, 4.654, 6.289], [-6.483, 0.211, 6.289], [-7.085, 6.038, 6.289], [-0.79, 1.596, 6.289], [-2.37, 6.038, 6.289], [-5.505, 1.596, 6.289], [-2.589, 8.483, 5.5], [-5.724, 4.04, 5.5], [-7.304, 8.483, 5.5], [-1.009, 4.04, 5.5], [-5.509, 7.039, 15.036], [-7.199, 9.702, 15.404], [-2.486, 6.855, 15.374], [-4.065, 10.187, 15.416], [-5.996, 12.493, 15.384], [-8.856, 6.401, 14.209], [-0.972, 10.539, 14.225], [-2.667, 13.209, 15.524], [-9.061, 12.916, 15.884], [-7.296, 9.204, 18.296], [-9.154, 11.742, 18.529], [-4.115, 9.329, 18.249], [-6.016, 12.556, 18.303], [-7.042, 15.438, 17.307], [-1.131, 9.307, 17.064], [-2.834, 12.253, 18.293], [-3.891, 15.335, 18.061], [-0.653, 15.315, 18.285], [-7.451, 7.103, 20.959], [-9.028, 10.065, 20.959], [-4.308, 7.103, 20.959], [-5.884, 10.065, 20.959], [-7.461, 13.027, 20.959], [-1.164, 7.103, 20.959], [-2.741, 10.065, 20.959], [-4.318, 13.027, 20.959], [-1.175, 13.027, 20.959], [-5.881, 8.282, 23.658], [-7.458, 11.244, 23.658], [-2.738, 8.282, 23.658], [-4.315, 11.244, 23.658], [-5.892, 14.206, 23.658], [-9.025, 8.282, 23.658], [-1.172, 11.244, 23.658], [-2.748, 14.206, 23.658], [-9.035, 14.206, 23.658]]}, "work_of_adhesion_is_capped": "The calculated work to part is larger than the metal's own work of cohesion, so the work of adhesion is the latter. The work to part is the interface's, and a margin of under about 0.1 J/m² doesn't settle which would break first.", "notes_on_the_results": {"warnings": ["In every placing that PET-MAD tried, some atom left its layer, so this interface is not abrupt."]}, "run_times": ["search of a film's placings with PET-MAD (108 atoms): 131 s on 16 vCPUs (AMD EPYC).", "r²SCAN+rVV10 relaxation of a slab, 5 runs (36 to 108 atoms): 49 to 570 s each on 16 vCPUs (Intel Xeon)."]}